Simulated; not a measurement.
{"formula": "Ba8Pt3Cu", "space_group": "R-3m", "property": "optical response and colour of a metal", "method": {"name": "r²SCAN+rVV10", "program": "dft", "known_error": "In our tests on 21 metals, its reflectance near 633 nm missed the measured one by 4 percentage points in the median, but by 19 to 28 in copper, TiN and AuAl₂, and in an earlier test by 38 in VN."}, "notes": ["The spectrum is that of independent particles, without local fields or spin–orbit coupling. The free electrons' damping isn't calculated, but taken as 0.1 eV. The transitions between bands are smeared by 0.1 eV, and their lifetimes, which would smooth peaks and dips, are left out.", "A reflectance is a flat surface's at normal incidence, and the colour is that of its mirror reflection in daylight. They and ε are means over polarisations. The film is free-standing and has that mean ε, and the sunlight is AM1.5G. The sphere is far smaller than the wavelength, and a value for a range is a mean over photon energy. The dip is the lowest clear local minimum from 390 to 750 nm, and its place is only rough.", "Local fields would change ε most for light polarised perpendicular to its layers.", "The lowest plasmon is taken as the first energy at which ε₁ rises through zero with an ε₂ under 2, or under 5 if that zero is sharp. The strongest peak of energy loss can lie far higher."], "caution": "The crystal's structure or ground state is in some doubt; see the notes after the results.", "structure": {"cell": {"a": 9.143, "c": 22.381}, "sites": [["Ba", "6c", 0, 0, 0.2425], ["Ba", "18h", 0.1621, 0.8379, 0.0911], ["Pt", "9d", 0.5, 0, 0.5], ["Cu", "3b", 0, 0, 0.5]], "relaxed_in": "r²SCAN+rVV10", "starting_structure": "a calculated one from the Alexandria database"}, "values": {"unscreened_plasma_energy_of_free_electrons_eV": 2.45, "least_unscreened_plasma_energy_over_polarisations_eV": 2.3, "polarisation_of_plasmon_and_onset": "along c", "lowest_plasmon_eV": 2.73, "interband_onset_eV": null, "width_of_clear_window_above_plasmon_eV": 0.0, "reflectance_percent": {"450 nm": 20, "550 nm": 48, "633 nm": 49, "650 nm": 51}, "permittivity_at_633_nm": {"ε1": -3.3, "ε2": 7.6}, "dip_in_reflectance": {"wavelength_nm": 430, "reflectance_percent": 12}, "interband_ε2": {"0.5 eV": 30, "0.75 eV": 22, "1 eV": 20, "1.25 eV": 16, "1.5 eV": 14, "2 eV": 7.3, "3 eV": 3.1, "5 eV": 4.4}, "plasmonic_quality_−ε1/ε2_at_633_nm": 0.43, "colour_CIELAB": {"L*": 74, "a*": -11, "b*": 28, "C*": 30}, "sunlight_absorbed_by_an_opaque_piece_percent": 51, "daylight_through_a_10_nm_film_percent": 54, "width_of_hyperbolic_range_eV": 0.0, "absorption_of_a_small_sphere_in_water_um2_per_um3": {"400 to 700 nm": 37, "700 to 1350 nm": 10}, "mean_interband_ε2_from_800_to_2500_nm": 19}, "ground_state": {"method": "r²SCAN+rVV10", "program": "dft", "energy_above_hull_meV_per_atom": 40, "magnetic_order": "none", "kind_of_order_is_decided_in_this_method": false}, "notes_on_the_results": {"notes": ["The free electrons' plasma energy is 2.45 eV (2.3 across c and 2.7 along c). The plasmon is given for light polarised along c, where the crystal conducts best. With the transitions between bands, the lowest plasmon lies at 2.73 eV, where that polarisation's ε₁ rises through zero and ε₂, with the free electrons' part, is 1.2. By axis, the lowest plasmons are: 2.77 eV across c and 2.73 eV along c.", "Up to 8 eV, the mean ε₂ of the transitions between bands has a local peak of 6.6 at 3.9 eV. For light polarised along c, the ε₂ of the transitions between bands is already over 1 at 0.3 eV, the lowest energy that is looked at, so no onset is given. It is over 1 at the plasmon, so no clear window, in which it would stay under 1, opens there.", "At 633 nm, depending on the polarisation, it reflects 48% across c and 52% along c, a contrast of 4 points.", "Between 0.5 and 5 eV, a small sphere of it in water absorbs with its most prominent peak at 2.53 eV, where its cross-section for each volume is 64 μm² per μm³ and ε is −1.8 + 2.2i for the polarisation that absorbs most. By 5 eV that cross-section has risen further, to 85. The sphere's plasmon needs ε₁ near −3.5 and a small ε₂.", "From 4.25 eV to 4.58 eV, ε₁ is negative for one polarisation and positive for another, and that is the widest of several such stretches. But to count as hyperbolic it has to be larger in size than ε₂ in both, and no such range is 0.05 eV wide. Within that stretch it comes nearest at 4.44 eV, where ε is 0.79 + 5.3i across c and −1.2 + 6.2i along c.", "The remaining notes are on the crystal's structure and ground state.", "The magnetic order is undecided, since the lowest states are too close to rank with confidence."]}, "run_times": {"this_property": ["r²SCAN+rVV10 single point with independent-particle optics (12 atoms, 5×5×5 k-mesh, 271 bands, k·p interpolation between the k-points): 2.9 min on 4 vCPUs (AMD EPYC)."]}}